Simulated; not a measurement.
{"formula": "Hg7InS6Cl5", "space_group": "P-1", "property": "the gap in a hybrid made for molecules, with unscreened exchange at long range", "method": {"name": "a long-range corrected hybrid, starting from the crystal as relaxed in r²SCAN+rVV10", "program": "dft", "settings": {"hybrid": "LC-wPBE"}, "run_in": "LC-ωPBE", "as_run": ["The DFT code calculated the crystal as relaxed in r²SCAN+rVV10, with no atom moved, in LC-ωPBE, which has no exact exchange at short range and 100% at long range, on PBE."], "in_general": "CAM-B3LYP (Yanai et al., 2004) and LC-ωPBE (Vydrov and Scuseria, 2006) lack a crystal's screening. Spin–orbit coupling and zero-point motion are left out. Allowing for those, in our tests CAM-B3LYP's gaps were 1 to 3 eV too wide in semiconductors and main-group oxides, and LC-ωPBE's 4 to 5, reaching 5 and 7 with partly filled d shells. CAM-B3LYP was within about 1 eV in alkali halides and alkaline-earth fluorides. The DFT code gives the levels and the moments. Our own scripts find the band edges, taking levels between the k-mesh's points from a like hybrid of shorter range."}, "notes": ["The DFT code calculated the crystal as relaxed in r²SCAN+rVV10, with no atom moved, in LC-ωPBE, which has no exact exchange at short range and 100% at long range, on PBE."], "structure": {"cell": {"a": 7.41, "b": 10.382, "c": 13.747, "alpha": 108.74, "beta": 104.99, "gamma": 93.9}, "sites": [["Hg", "1a", 0, 0, 0], ["Hg", "1h", 0.5, 0.5, 0.5], ["Hg", "2i", 0.0277, 0.3893, 0.663], ["Hg", "2i", 0.2147, 0.368, 0.9444], ["Hg", "2i", 0.2887, 0.1239, 0.5617], ["Hg", "2i", 0.3125, 0.7139, 0.9404], ["Hg", "2i", 0.3703, 0.9571, 0.23], ["Hg", "2i", 0.3762, 0.4589, 0.2306], ["In", "2i", 0.1185, 0.8624, 0.6763], ["S", "2i", 0.0432, 0.4995, 0.8512], ["S", "2i", 0.1292, 0.2899, 0.5064], ["S", "2i", 0.1307, 0.8324, 0.0657], ["S", "2i", 0.3609, 0.6249, 0.3924], ["S", "2i", 0.3672, 0.2696, 0.0732], ["S", "2i", 0.396, 0.9311, 0.6015], ["Cl", "2i", 0.0261, 0.9215, 0.3282], ["Cl", "2i", 0.1372, 0.2059, 0.2489], ["Cl", "2i", 0.2611, 0.6454, 0.6687], ["Cl", "2i", 0.3226, 0.9748, 0.8674], ["Cl", "2i", 0.4829, 0.3191, 0.8301]], "relaxed_in": "r²SCAN+rVV10", "starting_structure": "a measured one from the Crystallography Open Database"}, "values": {"band_gap_by_LC-ωPBE_in_eV": 7.46}, "notes_on_the_results": {"notes": ["Band gap (LC-ωPBE): 7.46 eV, indirect, from the zone-boundary point k = (0, 0.5, −0.5) to Γ. The least direct gap is 7.49 eV, at Γ. r²SCAN+rVV10's own gap is 1.86 eV, and its least direct gap is 1.89 eV. Here k is in the reciprocal axes of the conventional cell."]}, "run_times": {"this_calculation": ["LC-ωPBE single point (38 atoms, 6 k-points): 4.2 min on 32 vCPUs (Intel Xeon).", "The DFT code, double-range-separated hybrid single point with band energies (38 atoms, 6 k-points, bands at 6 k-points): 5.2 min on 32 vCPUs (AMD EPYC).", "Together these used 5.0 vCPU-hours."]}}